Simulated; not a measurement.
{"formula": "(C6H10N2)Cl2", "space_group": "P-1", "property": "spin–orbit splittings at the band edges", "method": {"name": "r²SCAN with spin–orbit coupling", "program": "dft", "known_error": "In our tests on 11 semiconductors with no atom heavier than tellurium, r²SCAN's split-off energies were typically 5% under the measured ones (in Carrier and Wei, arXiv:cond-mat/0403409), while its gaps are usually too narrow, and its spin splittings have had only one test against measurement (Sakano et al., arXiv:1205.3005)."}, "notes": ["The bands, and so the gap, were made self-consistent with spin–orbit coupling, with no atom moved.", "The crystal has an inversion, which with time reversal keeps every level twofold, so no band's spins are split.", "Coordinates of k are in the reciprocal axes of the conventional cell.", "The remaining notes are on the crystal's structure and ground state.", "In a crystal of molecules, the gap in r²SCAN+rVV10 was typically 35 to 45% narrower than by G₀W₀ in our tests."], "structure": {"cell": {"a": 4.241, "b": 5.781, "c": 8.569, "alpha": 71.05, "beta": 75.87, "gamma": 78.87}, "sites": [["C", "2i", 0.0676, 0.4336, 0.1579], ["C", "2i", 0.0697, 0.7283, 0.8873], ["C", "2i", 0.1392, 0.6608, 0.0475], ["H", "2i", 0.0696, 0.6687, 0.5804], ["H", "2i", 0.1238, 0.905, 0.7985], ["H", "2i", 0.2503, 0.7825, 0.0857], ["H", "2i", 0.2606, 0.487, 0.3425], ["H", "2i", 0.2851, 0.1868, 0.3485], ["N", "2i", 0.1422, 0.3583, 0.3255], ["Cl", "2i", 0.4401, 0.8011, 0.3707]], "relaxed_in": "r²SCAN+rVV10", "starting_structure": "a measured one from the Crystallography Open Database"}, "values": {"r²SCAN_gap_without_the_coupling_eV": 4.2, "r²SCAN_gap_with_the_coupling_eV": 4.2, "valence_top_at": "zone-boundary point k = (0.5, 0, 0.5)", "conduction_bottom_at": "zone-boundary point k = (0, 0.5, 0)", "valence_spin_splitting_meV": 0, "valence_spin_splitting_coefficient_α_eV_Å": 0, "conduction_spin_splitting_meV": 0, "conduction_spin_splitting_coefficient_α_eV_Å": 0}, "ground_state": {"method": "r²SCAN+rVV10", "program": "dft", "energy_above_hull_meV_per_atom": 147, "magnetic_order": "none"}, "notes_on_the_results": {"notes": ["Without the coupling, neither edge is a threefold level that lies clear of the other bands, so no split-off energy is given."]}, "run_times": {"this_property": ["r²SCAN single point (20 atoms, 60 k-points): 9 s on 4 vCPUs (AMD EPYC).", "r²SCAN single point (20 atoms, 216 k-points): 10 s on 16 vCPUs (AMD EPYC).", "r²SCAN single point with band energies, 2 runs (20 atoms, 60 k-points): 7 s (bands at 173 k-points) and 7 s (bands at 29 k-points) on 16 vCPUs (AMD EPYC).", "r²SCAN+SOC single point with band energies (20 atoms, 60 k-points, with a search for the band edges over many further k-points): 9 s on 16 vCPUs (AMD EPYC).", "Together these used 9.4 vCPU-minutes."]}}